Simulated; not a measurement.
{"formula": "CaVO2", "space_group": "R-3m", "property": "Raman spectrum", "method": {"name": "harmonic modes at Γ, from force constants by displacements in r²SCAN+U, and Raman tensors by perturbation theory in PBEsol, with Placzek's formula for a powder's areas at 532 nm and 300 K, off resonance", "program": "The DFT code, with our own scripts for the modes, their symmetries and their areas", "known_error": "In our tests on 11 magnets with a gap, ten of them with a U, half of 62 measured Raman lines were met within 1.2%, and nine in ten within 3.8%."}, "notes": ["Strongest means of largest area. Widths aren't calculated, and a narrow line may stand taller.", "At third order the DFT code takes a magnet only in a GGA without a U, whose gap is usually far too narrow, and the response may then be several times too large. So the lines' areas, the permittivity and any longitudinal frequency are unsettled, and nothing that rests on them counts as a value.", "Only a few kinds of bond are examined in naming a mode's motion, so it may also stretch others.", "The magnetic order has less symmetry than the atoms, and the modes are averaged over its domains, so any splitting that it causes is left out.", "Scattering by magnons is left out.", "The remaining notes are on the crystal's structure and ground state.", "In our tests on oxides, the gap in r²SCAN with a U missed measured ones by 0.5 eV on average, and was about as often too wide as too narrow.", "r²SCAN+U can choose the wrong magnetic order, or give one to a crystal that really has none."], "caution": "Some of these results are doubtful; see the notes after them.", "structure": {"cell": {"a": 3.229, "c": 15.419}, "sites": [["Ca", "3a", 0, 0, 0], ["V", "3b", 0, 0, 0.5], ["O", "6c", 0, 0, 0.2422]], "relaxed_in": "r²SCAN+U (U = 1 eV on V)", "starting_structure": "a calculated one from the Open Quantum Materials Database"}, "values": {"lines_allowed_by_symmetry": 2, "strongest_line_cm-1": null, "strongest_line_percent_of_area": null, "strongest_line_efficiency_1e-9_per_cm_per_sr": null, "total_efficiency_1e-9_per_cm_per_sr": null, "lines": [{"frequency_cm-1": 398, "symmetry": "Eg", "area_percent_of_strongest": null, "kinetic_energy_and_motion": "O 100%; stretches V–O and Ca–O"}, {"frequency_cm-1": 488, "symmetry": "A1g", "area_percent_of_strongest": null, "kinetic_energy_and_motion": "O 100%"}], "optical_modes_by_where_symmetry_allows_them": {"Raman": "A1g + Eg", "infrared": "2A2u + 2Eu"}, "mean_electronic_permittivity_in_PBEsol": null}, "ground_state": {"method": "r²SCAN+U", "program": "dft", "energy_above_hull_meV_per_atom": 26, "magnetic_order": "antiferromagnetic"}, "notes_on_the_results": {"notes": ["By the unsettled areas, the line of largest area, at 488 cm⁻¹ and of symmetry A1g, has an efficiency of 11841 × 10⁻⁹ per cm and steradian, and 97% of the area of all the lines. Together, they have 12215 × 10⁻⁹ per cm and steradian.", "In the vibration at 488 cm⁻¹, with the largest move of an atom taken as 0.1 Å, the first-order changes of length include +0.05 Å for V–O (2.20 Å long) and −0.06 Å for Ca–O (2.33 Å long).", "With a least direct gap of only 1.20 eV in PBEsol, the Raman strengths are rough, and in our test a gap of 1.2 eV gave ZnO the wrong strongest line. They grow fast as a gap narrows, so any error in the gap shows in them, and a laser of 2.33 eV that is near the real gap, or above it, gives other strengths, by resonance.", "A separate calculation of its harmonic spectrum, by frozen waves, found no imaginary mode at its own wavevectors.", "The remaining notes are on the crystal's structure and ground state.", "The lowest calculated mixture of competing phases rests on the fitted energy of V, with which that metal's compounds are usually off by 0.1 eV for each of its atoms, and seldom by over 0.3. Alloys and other metal-rich compounds of V are left out in r²SCAN+U, and one of them might lower the mixture.", "In rougher runs, whose k-points may differ, another magnetic order lies only 0.8 meV per V above the one that is given, and has a gap in r²SCAN+U that is about 0.4 eV narrower.", "A non-collinear magnetic order, of which none was calculated, is likely to be lower.", "In its magnetic order, a distortion strains the crystal by up to 0.4% and shifts atoms by up to 0.03 Å, which is averaged out in the structure that is given."]}, "run_times": {"this_property": ["r²SCAN+U finite-difference Γ-point phonons with their ground state (16 atoms, 90 k-points, spin-polarised): 8.0 min on 16 vCPUs (AMD EPYC).", "PBEsol single point (16 atoms, 48 k-points, spin-polarised): 12 s on 4 vCPUs (AMD EPYC).", "PBEsol single point (16 atoms, 192 k-points, spin-polarised): 8 s on 16 vCPUs (AMD EPYC).", "PBEsol DFPT Raman tensors and χ⁽²⁾ with their ground state (16 atoms, 80 k-points, 288-point k-mesh for the field's response in a reduced basis, spin-polarised): 38 min on 16 vCPUs (AMD EPYC).", "PBEsol single point with band energies, 3 runs (16 atoms, 192 k-points, spin-polarised): from 14 s (bands at 61 k-points) to 22 s (bands at 121 k-points) on 16 vCPUs (AMD EPYC), summing to 50 s.", "Together these used 12 vCPU-hours."]}}